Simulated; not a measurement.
{"formula": "InGaP2", "space_group": "P-4m2", "property": "electric field gradients and quadrupole couplings", "method": {"name": "r²SCAN", "program": "dft", "known_error": "In our tests on 74 crystals, 83 quadrupole couplings of various elements lay typically 10% from the measured ones, and within 25% four times in five, though small ones can be far off."}, "notes": ["The gradients are for atoms at rest. Vzz is the tensor's principal value of largest size. A coupling is the size of eQVzz/h, for the isotope's tabulated quadrupole moment Q (Stone, IAEA, INDC(NDS)-0833, 2021).", "Spin–orbit coupling is left out, which can move the gradients at and beside In. In our tests it moved some heavy elements' by next to nothing, and Bi's in Bi₂Se₃ by over half.", "The remaining notes are on the crystal's structure and ground state.", "The gap in r²SCAN is typically 20 to 30% too narrow, by our tests."], "caution": "The crystal's structure or ground state is in some doubt; see the notes after the results.", "values": {"sites": {"In": {"Vzz_1e21_V_per_m2": -3.3, "asymmetry": 0.0, "isotope": "115In", "quadrupole_coupling_size_MHz": 61.7, "highest_NQR_line_MHz": 10.3}, "Ga": {"Vzz_1e21_V_per_m2": 1.53, "asymmetry": 0.0, "Vzz_axis": "along c", "isotope": "69Ga", "quadrupole_coupling_size_MHz": 6.33, "highest_NQR_line_MHz": 3.17}, "P": {"Vzz_1e21_V_per_m2": -1.43, "asymmetry": 0.6}}}, "structure": {"cell": {"a": 4.002, "c": 5.718}, "sites": [["In", "1a", 0, 0, 0], ["Ga", "1c", 0.5, 0.5, 0.5], ["P", "2g", 0, 0.5, 0.2714]], "relaxed_in": "r²SCAN", "starting_structure": "an ordered model of a disordered alloy, made by putting other elements into a structure from the Materials Project or the Crystallography Open Database and relaxing it with the learned potential PET-OMat"}, "ground_state": {"method": "r²SCAN", "program": "dft", "energy_above_hull_meV_per_atom": 29, "magnetic_order": "none"}, "notes_on_the_results": {"notes": ["By Löwdin's projections, Ga's p orbital along the axis of Vzz holds 0.59 electrons, and the two across it 0.62 each on average. These counts move charge from anions to cations, so they compare only between sites with like neighbours, and to about 0.03 electron. In our tests an imbalance of under 0.2 electron followed the gradient poorly.", "The remaining notes are on the crystal's structure and ground state.", "Another structure of this formula, one from Alexandria in space group I-42d, lies 17 meV per atom below the crystal."]}, "run_times": {"this_property": ["r²SCAN single point with electric field gradients (4 atoms, 392 k-points): 4 s on 4 vCPUs (AMD EPYC).", "r²SCAN single point (4 atoms, 392 k-points): 4 s on 4 vCPUs (AMD EPYC).", "Together these used 32 vCPU-seconds."]}}